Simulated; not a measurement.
{"material": "amorphous GaYO₃ on Si", "family": "amorphous insulators on silicon, germanium and other cubic channels", "design": {"channel": "Si", "host": "Ga", "guest": "Y", "share": 0.5, "nitrogen": 0}, "what": "one periodic stack of amorphous GaYO₃ and Si(001), with two interfaces", "formula": "Ga24Y24O88Si88", "method": "A stack is periodic, with two abrupt interfaces on Si(001), and has no native oxide, interlayer, hydrogen or fixed charge. The insulator has just enough extra anions to take the electrons of the faces' cut bonds. The insulator was melted and quenched between the faces by the learned potential PET-MAD, with every mass set to 25 u, under restraints that keep the channel whole, its back bonds free of anions, the anions apart and the film unpolarised. Then r²SCAN relaxed it for up to about eight steps at one k-point, with the channel's inner planes held, and lined up the two sides by the potentials at their atoms. The insulator's edges are medians over 6 cells of the glass alone, which PET-MAD quenched and r²SCAN relaxed. They are from PBE0 with 1/ε∞ of exact exchange, in one snapshot of PET-MAD's zero-point and 300 K vibrations. The channel's edges are HSE06's at r²SCAN's lattice, with the valence edge raised as spin–orbit coupling raises r²SCAN's. The code is our DFT code, but for the channel's lattice and spin–orbit shift and the glass's ε∞, which are VASP's.", "check_against_measurements": {"summary": "This method failed its check, against internal photoemission from one group on 12 channels and photoemission from seven groups on silicon. Between channels, a change in the insulator's conduction edge over the channel's valence edge was 0.68 eV off (root mean square), where 0.5 was allowed and predicting no change gives 0.70. A change of insulator was 0.69 eV off for electrons, against 0.64, and 0.87 for holes, against 0.92. Without silica, both were about twice as far off as predicting no change. Against internal photoemission, the conduction edges of insulators other than silica lay 0.5 eV too low on silicon, on average, and 0.5 eV too high on germanium. Barriers for holes were 0.7 eV too high on average, and Al₂O₃'s and HfO₂'s on silicon 0.9 to 2.3 eV too high. Nine of the alloy channels weren't compared, SiGe among them. The channel's gap, which the barrier for electrons subtracts, is unchecked, as are the density, the permittivity and the bonds.", "properties": {}}, "caveats": ["The potential feels no long-range field, and it sets where the ions near the interface end up, and so the interface's dipole. Melting eight pairs again in r²SCAN moved their mean barriers by up to 0.7 eV, and the standard errors leave that out.", "A stack has a gap if r²SCAN gives it over 0.3 eV at its one k-point. The others are averaged in, and the mean is unsound if they are the majority.", "By our own rule, a cell is partly crystallised if its cations' strongest Bragg peak is over half a perfect crystal's. Glassy ones have 0.15 to 0.4 of it, and some lie between.", "The hybrid's gaps of these glasses can miss those of real films by about 2 eV either way. Silica's is 9.9 eV against a measured 8.9 (Afanas'ev and Stesmans, 2000)."], "against_photoemission": "This very pair wasn't compared. In the check's Y₂O₃ on Si, the insulator's conduction edge over the channel's valence edge is 0.13 eV below the median of 2 series of measurements (whose values span 0.4 eV), and the barrier for holes is 0.14 eV below the median of 2 series of measurements (whose values span 0.8 eV). This design may miss by another amount.", "this_stack": {"electron_barrier_ev": 1.132, "hole_barrier_ev": 3.174, "r2scan_gap_at_one_k_point_ev": 1.211}, "mean_of_all_stacks": {"electron_barrier_ev": 1.04, "hole_barrier_ev": 3.266, "percent_with_a_gap": 90.0}, "partly_crystallised": false, "strongest_bragg_peak_of_the_cations": 0.196, "mean_atom_of_the_channel_faces": {"bonds_to_insulator_anions": 2.0, "bonds_to_insulator_cations": 0.0, "bonds_along_the_face": 0.0, "share_with_under_four_bonds": 0.0}, "largest_force_left_ev_angstrom": 0.086, "quench_ps": 14.1, "structure_from_learned_potential": {"lattice_angstrom": [[10.88, 0.0, 0.0], [0.0, 10.88, 0.0], [0.0, 0.0, 31.353]], "sites_fractional": [["Si", 0.0291, 0.0282, 0.4364], ["Si", 0.2385, 0.2361, 0.4328], ["Si", 0.0229, 0.5107, 0.4375], ["Si", 0.2261, 0.7245, 0.4339], ["Si", 0.5134, 0.0144, 0.4327], ["Si", 0.7273, 0.2292, 0.4383], ["Si", 0.5192, 0.5355, 0.4379], ["Si", 0.7368, 0.7321, 0.4281], ["Si", 0.1279, 0.3767, 0.3907], ["Si", 0.3752, 0.1244, 0.3898], ["Si", 0.1234, 0.8753, 0.3932], ["Si", 0.3721, 0.624, 0.3909], ["Si", 0.6212, 0.3769, 0.3961], ["Si", 0.8753, 0.1271, 0.3944], ["Si", 0.623, 0.8746, 0.3889], ["Si", 0.8814, 0.6165, 0.391], ["Si", 0.9985, 0.2516, 0.3485], ["Si", 0.2497, 0.997, 0.3477], ["Si", 0.9993, 0.7503, 0.3481], ["Si", 0.2514, 0.4981, 0.3468], ["Si", 0.5011, 0.2532, 0.3484], ["Si", 0.7524, 0.0023, 0.3481], ["Si", 0.4966, 0.7502, 0.3469], ["Si", 0.7493, 0.496, 0.3488], ["Si", 0.125, 0.125, 0.3036], ["Si", 0.375, 0.375, 0.3036], ["Si", 0.125, 0.625, 0.3036], ["Si", 0.375, 0.875, 0.3036], ["Si", 0.625, 0.125, 0.3036], ["Si", 0.875, 0.375, 0.3036], ["Si", 0.625, 0.625, 0.3036], ["Si", 0.875, 0.875, 0.3036], ["Si", 0.0, 0.0, 0.2603], ["Si", 0.25, 0.25, 0.2603], ["Si", 0.0, 0.5, 0.2603], ["Si", 0.25, 0.75, 0.2603], ["Si", 0.5, 0.0, 0.2603], ["Si", 0.75, 0.25, 0.2603], ["Si", 0.5, 0.5, 0.2603], ["Si", 0.75, 0.75, 0.2603], ["Si", 0.125, 0.375, 0.2169], ["Si", 0.375, 0.125, 0.2169], ["Si", 0.125, 0.875, 0.2169], ["Si", 0.375, 0.625, 0.2169], ["Si", 0.625, 0.375, 0.2169], ["Si", 0.875, 0.125, 0.2169], ["Si", 0.625, 0.875, 0.2169], ["Si", 0.875, 0.625, 0.2169], ["Si", 0.0, 0.25, 0.1735], ["Si", 0.25, 0.0, 0.1735], ["Si", 0.0, 0.75, 0.1735], ["Si", 0.25, 0.5, 0.1735], ["Si", 0.5, 0.25, 0.1735], ["Si", 0.75, 0.0, 0.1735], ["Si", 0.5, 0.75, 0.1735], ["Si", 0.75, 0.5, 0.1735], ["Si", 0.125, 0.125, 0.1301], ["Si", 0.375, 0.375, 0.1301], ["Si", 0.125, 0.625, 0.1301], ["Si", 0.375, 0.875, 0.1301], ["Si", 0.625, 0.125, 0.1301], ["Si", 0.875, 0.375, 0.1301], ["Si", 0.625, 0.625, 0.1301], ["Si", 0.875, 0.875, 0.1301], ["Si", 0.9962, 0.003, 0.0878], ["Si", 0.2471, 0.2548, 0.0851], ["Si", 0.9995, 0.5024, 0.0841], ["Si", 0.2477, 0.7524, 0.086], ["Si", 0.4982, 0.0024, 0.0843], ["Si", 0.7487, 0.2493, 0.0862], ["Si", 0.4966, 0.5016, 0.0885], ["Si", 0.7499, 0.7508, 0.0841], ["Si", 0.1248, 0.3819, 0.0387], ["Si", 0.3729, 0.1306, 0.0409], ["Si", 0.1186, 0.8801, 0.0441], ["Si", 0.3735, 0.624, 0.0443], ["Si", 0.616, 0.3731, 0.0457], ["Si", 0.8711, 0.1222, 0.0423], ["Si", 0.6222, 0.8783, 0.0394], ["Si", 0.8768, 0.6249, 0.0382], ["Si", 0.0117, 0.2317, 0.0004], ["Si", 0.2225, 0.0244, 0.0008], ["Si", 0.9803, 0.7813, 0.9971], ["Si", 0.2743, 0.4908, 0.9952], ["Si", 0.4789, 0.2764, 0.9963], ["Si", 0.7673, 0.9824, 0.9952], ["Si", 0.514, 0.7273, 0.9997], ["Si", 0.721, 0.5099, 0.0024], ["Y", 0.721, 0.2609, 0.9234], ["Ga", 0.7282, 0.6226, 0.5769], ["O", 0.857, 0.4315, 0.8053], ["O", 0.7547, 0.7877, 0.5713], ["O", 0.7512, 0.507, 0.5333], ["O", 0.6816, 0.7113, 0.7284], ["Ga", 0.081, 0.0244, 0.5392], ["Y", 0.3135, 0.0064, 0.6196], ["O", 0.8261, 0.6416, 0.9084], ["O", 0.6258, 0.6256, 0.9875], ["O", 0.5991, 0.9062, 0.7927], ["O", 0.1666, 0.7027, 0.8801], ["O", 0.9991, 0.8467, 0.6743], ["O", 0.475, 0.5296, 0.4905], ["Ga", 0.0143, 0.3747, 0.7921], ["O", 0.2452, 0.5702, 0.9529], ["Ga", 0.3844, 0.9124, 0.5279], ["Y", 0.2783, 0.1615, 0.9144], ["O", 0.6361, 0.0786, 0.8641], ["O", 0.0926, 0.9958, 0.8205], ["O", 0.3767, 0.3831, 0.9855], ["Ga", 0.0475, 0.9159, 0.7707], ["Y", 0.2978, 0.3397, 0.5414], ["O", 0.3855, 0.8226, 0.8337], ["O", 0.7302, 0.0385, 0.9478], ["O", 0.0826, 0.1385, 0.8976], ["O", 0.7594, 0.2982, 0.5945], ["O", 0.4175, 0.7828, 0.7395], ["O", 0.917, 0.6522, 0.8311], ["O", 0.9758, 0.2194, 0.6464], ["O", 0.8134, 0.6141, 0.6284], ["O", 0.8699, 0.9529, 0.8662], ["O", 0.5298, 0.5651, 0.6734], ["O", 0.8667, 0.8741, 0.9836], ["Ga", 0.0373, 0.3035, 0.9093], ["O", 0.3263, 0.0343, 0.7734], ["Ga", 0.3049, 0.4243, 0.6672], ["O", 0.996, 0.8935, 0.5632], ["O", 0.2528, 0.2596, 0.7519], ["O", 0.126, 0.1366, 0.9863], ["Y", 0.895, 0.344, 0.5338], ["O", 0.1239, 0.6211, 0.4484], ["Ga", 0.1004, 0.2559, 0.6064], ["O", 0.5845, 0.3069, 0.8187], ["Y", 0.2229, 0.5101, 0.8771], ["O", 0.3248, 0.162, 0.848], ["O", 0.2547, 0.2048, 0.5895], ["Y", 0.6357, 0.9479, 0.6084], ["Ga", 0.3559, 0.6477, 0.5148], ["O", 0.7935, 0.8003, 0.4681], ["O", 0.5545, 0.1145, 0.746], ["O", 0.7213, 0.0411, 0.5509], ["O", 0.4165, 0.4657, 0.786], ["O", 0.1497, 0.362, 0.6587], ["Y", 0.393, 0.1534, 0.7082], ["O", 0.8196, 0.0072, 0.6381], ["O", 0.7102, 0.4329, 0.8734], ["Ga", 0.7089, 0.9572, 0.8947], ["Ga", 0.9804, 0.1036, 0.8534], ["Ga", 0.323, 0.8621, 0.7816], ["O", 0.631, 0.633, 0.4425], ["O", 0.2052, 0.3401, 0.9166], ["Ga", 0.5866, 0.4608, 0.5348], ["O", 0.238, 0.9722, 0.5471], ["O", 0.5029, 0.3188, 0.5423], ["Y", 0.8357, 0.9068, 0.5213], ["Y", 0.7797, 0.9753, 0.7992], ["O", 0.9741, 0.438, 0.4783], ["Ga", 0.5483, 0.7814, 0.8306], ["Ga", 0.8195, 0.1792, 0.6303], ["Y", 0.2585, 0.7678, 0.935], ["O", 0.7535, 0.4816, 0.6927], ["O", 0.6366, 0.8063, 0.8818], ["Ga", 0.7562, 0.3013, 0.8246], ["O", 0.0576, 0.2194, 0.8118], ["Y", 0.4953, 0.6017, 0.743], ["O", 0.0106, 0.4472, 0.8814], ["Ga", 0.1634, 0.5386, 0.5914], ["Y", 0.6287, 0.6067, 0.9131], ["Y", 0.1603, 0.7236, 0.6935], ["Y", 0.9405, 0.7795, 0.6146], ["Ga", 0.2656, 0.4281, 0.7645], ["O", 0.7523, 0.2608, 0.4885], ["O", 0.4282, 0.759, 0.551], ["O", 0.6188, 0.1201, 0.4475], ["O", 0.2336, 0.0958, 0.6735], ["Y", 0.6209, 0.3879, 0.6486], ["O", 0.5278, 0.2275, 0.9505], ["O", 0.998, 0.3624, 0.7335], ["O", 0.7252, 0.4386, 0.9573], ["O", 0.3013, 0.7669, 0.4772], ["Y", 0.8506, 0.6396, 0.7667], ["O", 0.2844, 0.5306, 0.7148], ["Ga", 0.2091, 0.1342, 0.8048], ["O", 0.4906, 0.0139, 0.6612], ["O", 0.4485, 0.5232, 0.88], ["Y", 0.4375, 0.6819, 0.6223], ["O", 0.9369, 0.2742, 0.9571], ["O", 0.7193, 0.2267, 0.6778], ["O", 0.2721, 0.9754, 0.9544], ["O", 0.0169, 0.1736, 0.5554], ["O", 0.4392, 0.3228, 0.6734], ["O", 0.1555, 0.4644, 0.8062], ["O", 0.2913, 0.8044, 0.6429], ["O", 0.5964, 0.6231, 0.8104], ["Y", 0.5811, 0.1403, 0.5225], ["O", 0.0567, 0.767, 0.9534], ["Y", 0.5009, 0.1144, 0.8156], ["Ga", 0.5278, 0.4658, 0.8327], ["O", 0.8532, 0.2219, 0.8682], ["Y", 0.0919, 0.2041, 0.7068], ["O", 0.4685, 0.9847, 0.482], ["O", 0.0741, 0.6292, 0.6287], ["O", 0.1752, 0.8178, 0.7562], ["O", 0.9926, 0.6196, 0.7178], ["O", 0.4603, 0.7502, 0.9525], ["Ga", 0.8637, 0.5207, 0.8653], ["Ga", 0.7106, 0.1596, 0.7302], ["Ga", 0.6931, 0.6404, 0.6744], ["O", 0.0011, 0.0406, 0.732], ["O", 0.4753, 0.0103, 0.5683], ["O", 0.9004, 0.8372, 0.7739], ["O", 0.2448, 0.5446, 0.5378], ["O", 0.9953, 0.9933, 0.4855], ["O", 0.5743, 0.548, 0.5867], ["O", 0.7549, 0.99, 0.7231], ["O", 0.2959, 0.2851, 0.4766], ["Ga", 0.897, 0.9672, 0.6922], ["O", 0.7837, 0.1766, 0.7825], ["O", 0.1348, 0.1318, 0.4439], ["Y", 0.97, 0.7642, 0.8844], ["Y", 0.9564, 0.4728, 0.6763], ["Y", 0.5725, 0.8941, 0.7159], ["O", 0.6099, 0.7849, 0.6489], ["O", 0.3178, 0.512, 0.6166], ["O", 0.0714, 0.4033, 0.5742]]}, "structure_after_r2scan": {"lattice_angstrom": [[10.88, 0.0, 0.0], [0.0, 10.88, 0.0], [0.0, 0.0, 31.353]], "sites_fractional": [["Si", 0.0306, 0.0296, 0.4354], ["Si", 0.2422, 0.2332, 0.4326], ["Si", 0.0242, 0.5105, 0.4373], ["Si", 0.2259, 0.7242, 0.4337], ["Si", 0.5144, 0.0126, 0.4313], ["Si", 0.7265, 0.2284, 0.4377], ["Si", 0.5204, 0.5353, 0.437], ["Si", 0.736, 0.732, 0.4288], ["Si", 0.1301, 0.3758, 0.3915], ["Si", 0.376, 0.1228, 0.3891], ["Si", 0.1233, 0.8753, 0.3931], ["Si", 0.3718, 0.6241, 0.3909], ["Si", 0.6214, 0.3766, 0.3959], ["Si", 0.8758, 0.1278, 0.3941], ["Si", 0.6243, 0.8727, 0.3887], ["Si", 0.8809, 0.6168, 0.392], ["Si", 0.0001, 0.2524, 0.3484], ["Si", 0.2491, 0.9963, 0.3473], ["Si", 0.9988, 0.7492, 0.3482], ["Si", 0.2511, 0.4977, 0.3466], ["Si", 0.5014, 0.2528, 0.348], ["Si", 0.7524, 0.0023, 0.3478], ["Si", 0.4967, 0.7496, 0.3466], ["Si", 0.75, 0.497, 0.3488], ["Si", 0.125, 0.125, 0.3036], ["Si", 0.375, 0.375, 0.3036], ["Si", 0.125, 0.625, 0.3036], ["Si", 0.375, 0.875, 0.3036], ["Si", 0.625, 0.125, 0.3036], ["Si", 0.875, 0.375, 0.3036], ["Si", 0.625, 0.625, 0.3036], ["Si", 0.875, 0.875, 0.3036], ["Si", 0.0, 0.0, 0.2603], ["Si", 0.25, 0.25, 0.2603], ["Si", 0.0, 0.5, 0.2603], ["Si", 0.25, 0.75, 0.2603], ["Si", 0.5, 0.0, 0.2603], ["Si", 0.75, 0.25, 0.2603], ["Si", 0.5, 0.5, 0.2603], ["Si", 0.75, 0.75, 0.2603], ["Si", 0.125, 0.375, 0.2169], ["Si", 0.375, 0.125, 0.2169], ["Si", 0.125, 0.875, 0.2169], ["Si", 0.375, 0.625, 0.2169], ["Si", 0.625, 0.375, 0.2169], ["Si", 0.875, 0.125, 0.2169], ["Si", 0.625, 0.875, 0.2169], ["Si", 0.875, 0.625, 0.2169], ["Si", 0.0, 0.25, 0.1735], ["Si", 0.25, 0.0, 0.1735], ["Si", 0.0, 0.75, 0.1735], ["Si", 0.25, 0.5, 0.1735], ["Si", 0.5, 0.25, 0.1735], ["Si", 0.75, 0.0, 0.1735], ["Si", 0.5, 0.75, 0.1735], ["Si", 0.75, 0.5, 0.1735], ["Si", 0.125, 0.125, 0.1301], ["Si", 0.375, 0.375, 0.1301], ["Si", 0.125, 0.625, 0.1301], ["Si", 0.375, 0.875, 0.1301], ["Si", 0.625, 0.125, 0.1301], ["Si", 0.875, 0.375, 0.1301], ["Si", 0.625, 0.625, 0.1301], ["Si", 0.875, 0.875, 0.1301], ["Si", 0.9968, 0.0022, 0.0875], ["Si", 0.2489, 0.2532, 0.085], ["Si", 0.0011, 0.501, 0.0844], ["Si", 0.2492, 0.751, 0.0863], ["Si", 0.4995, 0.0013, 0.0846], ["Si", 0.7499, 0.2486, 0.0866], ["Si", 0.4972, 0.5009, 0.089], ["Si", 0.7507, 0.7508, 0.0844], ["Si", 0.1268, 0.3806, 0.0388], ["Si", 0.376, 0.1292, 0.0407], ["Si", 0.1211, 0.878, 0.0443], ["Si", 0.3747, 0.6223, 0.0445], ["Si", 0.6187, 0.3737, 0.0468], ["Si", 0.8706, 0.122, 0.0418], ["Si", 0.6233, 0.8772, 0.0395], ["Si", 0.8784, 0.6252, 0.0391], ["Si", 0.0147, 0.2296, 0.001], ["Si", 0.2245, 0.0227, 0.0014], ["Si", 0.9822, 0.7791, 0.998], ["Si", 0.2788, 0.4861, 0.9959], ["Si", 0.4857, 0.2756, 0.9977], ["Si", 0.7689, 0.9794, 0.9951], ["Si", 0.5157, 0.7255, 0.0004], ["Si", 0.7231, 0.5117, 0.0037], ["Y", 0.7347, 0.2626, 0.9259], ["Ga", 0.7289, 0.6227, 0.5751], ["O", 0.8636, 0.4244, 0.8056], ["O", 0.7557, 0.7883, 0.5704], ["O", 0.7533, 0.5041, 0.5326], ["O", 0.6871, 0.7072, 0.7272], ["Ga", 0.0824, 0.0224, 0.5374], ["Y", 0.3146, 0.0024, 0.6177], ["O", 0.8318, 0.638, 0.9066], ["O", 0.6273, 0.6248, 0.9871], ["O", 0.6026, 0.8973, 0.7902], ["O", 0.1731, 0.6983, 0.8811], ["O", 0.0024, 0.8433, 0.6731], ["O", 0.4743, 0.5237, 0.4897], ["Ga", 0.0206, 0.3691, 0.7916], ["O", 0.2479, 0.5637, 0.9532], ["Ga", 0.3833, 0.9077, 0.5257], ["Y", 0.2804, 0.1527, 0.9138], ["O", 0.6425, 0.0648, 0.8595], ["O", 0.0968, 0.9898, 0.8197], ["O", 0.3823, 0.3801, 0.9855], ["Ga", 0.0508, 0.9117, 0.7696], ["Y", 0.3016, 0.3383, 0.5403], ["O", 0.3894, 0.811, 0.8302], ["O", 0.733, 0.032, 0.9468], ["O", 0.0858, 0.1323, 0.8972], ["O", 0.7671, 0.2997, 0.5952], ["O", 0.4209, 0.7778, 0.736], ["O", 0.9257, 0.6463, 0.8298], ["O", 0.98, 0.2154, 0.6461], ["O", 0.8143, 0.613, 0.6267], ["O", 0.8754, 0.9467, 0.8653], ["O", 0.5355, 0.5619, 0.6717], ["O", 0.8692, 0.8719, 0.9845], ["Ga", 0.0443, 0.2981, 0.9086], ["O", 0.3304, 0.0288, 0.7721], ["Ga", 0.3093, 0.4215, 0.6661], ["O", 0.996, 0.8937, 0.5624], ["O", 0.2599, 0.2554, 0.7504], ["O", 0.1277, 0.1341, 0.9867], ["Y", 0.8959, 0.3418, 0.5328], ["O", 0.124, 0.6218, 0.4493], ["Ga", 0.1016, 0.2534, 0.6051], ["O", 0.5891, 0.3038, 0.819], ["Y", 0.2303, 0.5062, 0.8776], ["O", 0.3293, 0.1532, 0.8473], ["O", 0.2564, 0.2043, 0.5886], ["Y", 0.6362, 0.9472, 0.6073], ["Ga", 0.3583, 0.6437, 0.5137], ["O", 0.7912, 0.8009, 0.4692], ["O", 0.5579, 0.1104, 0.7447], ["O", 0.7202, 0.0452, 0.5515], ["O", 0.4215, 0.4621, 0.7842], ["O", 0.1539, 0.3588, 0.6583], ["Y", 0.3991, 0.1502, 0.7055], ["O", 0.8219, 0.0036, 0.6377], ["O", 0.7218, 0.4257, 0.8747], ["Ga", 0.7138, 0.9512, 0.8936], ["Ga", 0.9848, 0.0966, 0.8528], ["Ga", 0.3278, 0.856, 0.7787], ["O", 0.6301, 0.6339, 0.4447], ["O", 0.2123, 0.3332, 0.9159], ["Ga", 0.5892, 0.4573, 0.5336], ["O", 0.2386, 0.9699, 0.546], ["O", 0.5061, 0.3158, 0.5433], ["Y", 0.8347, 0.9109, 0.5207], ["Y", 0.7808, 0.9715, 0.7986], ["O", 0.9776, 0.4382, 0.4789], ["Ga", 0.553, 0.7753, 0.8291], ["Ga", 0.8242, 0.1755, 0.6294], ["Y", 0.2593, 0.7634, 0.9372], ["O", 0.7597, 0.4786, 0.6915], ["O", 0.6399, 0.7998, 0.8807], ["Ga", 0.7609, 0.2957, 0.8252], ["O", 0.0641, 0.2137, 0.8113], ["Y", 0.5004, 0.5979, 0.7412], ["O", 0.0181, 0.4426, 0.8815], ["Ga", 0.1652, 0.5372, 0.5905], ["Y", 0.6371, 0.5997, 0.9123], ["Y", 0.1651, 0.7201, 0.6917], ["Y", 0.9421, 0.7786, 0.6132], ["Ga", 0.2699, 0.4242, 0.7631], ["O", 0.7514, 0.2598, 0.4881], ["O", 0.4281, 0.7556, 0.5504], ["O", 0.6191, 0.1182, 0.447], ["O", 0.2373, 0.091, 0.6725], ["Y", 0.6274, 0.3854, 0.6469], ["O", 0.546, 0.2292, 0.9534], ["O", 0.004, 0.3599, 0.733], ["O", 0.7339, 0.4408, 0.9586], ["O", 0.3018, 0.7654, 0.4774], ["Y", 0.8582, 0.636, 0.7653], ["O", 0.2893, 0.5272, 0.7138], ["Ga", 0.2141, 0.1271, 0.8039], ["O", 0.4935, 0.0114, 0.6593], ["O", 0.4552, 0.5176, 0.8793], ["Y", 0.4405, 0.6801, 0.6208], ["O", 0.9428, 0.2715, 0.9568], ["O", 0.7208, 0.2227, 0.6766], ["O", 0.2722, 0.9726, 0.9546], ["O", 0.0179, 0.1708, 0.5551], ["O", 0.444, 0.3205, 0.6715], ["O", 0.1618, 0.4582, 0.8059], ["O", 0.2948, 0.8027, 0.6413], ["O", 0.6017, 0.6164, 0.8091], ["Y", 0.5781, 0.1374, 0.5208], ["O", 0.0559, 0.7615, 0.9536], ["Y", 0.5048, 0.111, 0.8139], ["Ga", 0.5295, 0.4623, 0.8309], ["O", 0.8579, 0.2138, 0.868], ["Y", 0.098, 0.2008, 0.7058], ["O", 0.4689, 0.9816, 0.4807], ["O", 0.0753, 0.6281, 0.6275], ["O", 0.1781, 0.8139, 0.7545], ["O", 0.998, 0.6163, 0.7161], ["O", 0.4588, 0.7521, 0.9538], ["Ga", 0.872, 0.5152, 0.8641], ["Ga", 0.7145, 0.1561, 0.7291], ["Ga", 0.6976, 0.6379, 0.673], ["O", 0.0058, 0.0373, 0.7309], ["O", 0.475, 0.0055, 0.5668], ["O", 0.9037, 0.8335, 0.7732], ["O", 0.2475, 0.541, 0.5374], ["O", 0.9947, 0.9925, 0.4845], ["O", 0.5753, 0.5478, 0.5847], ["O", 0.7598, 0.987, 0.7226], ["O", 0.3038, 0.2783, 0.4766], ["Ga", 0.9013, 0.9639, 0.6913], ["O", 0.7848, 0.1729, 0.782], ["O", 0.1371, 0.1311, 0.4452], ["Y", 0.9775, 0.7593, 0.8834], ["Y", 0.9615, 0.4685, 0.6749], ["Y", 0.578, 0.8901, 0.7141], ["O", 0.6133, 0.7838, 0.6482], ["O", 0.3183, 0.514, 0.6168], ["O", 0.0712, 0.4024, 0.5746]]}, "definitions": "The barrier for holes is the channel's valence edge less the insulator's, and that for electrons is the insulator's conduction edge less the channel's. By our own rule, the glass's valence edge passes over one filled level for every 20 anions, which in oxides usually puts it 0.2 to 0.7 eV under the highest, and with nitrogen can put it further. Its conduction edge passes over up to as many empty levels that are spread over fewer than ten atoms.", "run_times": ["r²SCAN and HSE06 on the channel's crystal in our DFT code (8 atoms): 26 s on 16 vCPUs (Intel Xeon).", "melt, quench and vibrations of the glass with PET-MAD, 6 runs (110 atoms): 2,255 to 2,352 s each on 4 vCPUs (AMD EPYC).", "r²SCAN relaxation of the glass in our DFT code, 6 runs (110 atoms): 158 to 882 s each on 16 vCPUs (AMD EPYC, Intel Xeon).", "levels of the glass in our DFT code, once with HSE06 and twice with dielectric-dependent PBE0, 6 runs (110 atoms): 280 to 1,529 s each on 16 vCPUs (AMD EPYC, Intel Xeon).", "melt and quench of the insulator on the channel with PET-MAD, 10 runs (224 atoms): 629 to 1,837 s each on 16 vCPUs (AMD EPYC, Intel Xeon).", "r²SCAN relaxation of the stack in our DFT code, 10 runs (224 atoms): 100 to 300 s each on 16 vCPUs (AMD EPYC, Intel Xeon)."]}